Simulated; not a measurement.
{"fragment": "RuF5", "formula": "RuF5", "covered_by": "CH3*, 6 in the cell, or 5.6 a nm²", "face": "RuAl(100)", "about": "Part of a network of reactions for the thermal atomic layer deposition of RuAl on itself. The slab was cut from the crystal at rev-vdW-DF2's lattice (a = 2.993 Å), and is 8.8 Å thick, with its lowest 57% of atoms held and Al outermost. In rev-vdW-DF2 it had the lowest surface energy of 8 endings of 5 low-index faces that aren't polar, each in its smallest cell, at chemical potentials midway between those of the film's equilibria with its two neighbouring solids. In rev-vdW-DF2's tests of this slab with Cl, CO and an adatom, a finer k-mesh than the energies' moved an energy of adsorption by up to 0.02 eV (0.9%), a wider cell (where the site was the same) by 0.02 eV (0.9%), and more held layers by 0.02 eV (1.2%), where the percentages are of those energies' mean size.", "method": "Plane-wave PAW DFT in our DFT code. rev-vdW-DF2 made the structures and vibrations, from starts that learned potentials proposed, and r²SCAN+rVV10, optB88-vdW and RPBE are single points on those structures. optB88-vdW is close kin to rev-vdW-DF2, so their agreement shows little. RPBE has no dispersion, so it binds large fragments too weakly, to the slab and to each other. A star marks what is adsorbed. Energies are electronic, with no zero-point energy unless they say so. PET-MAD ran with D3 dispersion. The slab is Al48Ru36, with its lowest 48 atoms held, in a cell of 1.07 nm² by 25 Å, with a dipole correction. Its k-mesh is 2×2 shifted for structures and 3×3 for energies, which are extrapolated from a Gaussian smearing of 0.2 eV. Each energy had a search for lower electronic states. rev-vdW-DF2's also tested for a magnet, and the other methods have spin only where it found one. In a bond or a structure the slab's atoms are marked (s) and the layer's (l), and z is from the slab's highest atom under the layer alone. Atoms count as bonded within 1.22 times the sum of their covalent radii plus 0.1 Å, and hollows of different stacking aren't told apart. Wavenumbers are with the slab held still, so by the reduced mass the stretch of a bond to one of its atoms is too low, by up to about half where that atom is much the lighter. The layer is held still too, so the stretch of a heavy atom's bond to one of its light atoms can be several times too low. The layer's copies are spectators, and whatever the equation names is added to them. Every structure has that same count, which stay whole on the slab but are arranged anew, and its energy is taken against the layer alone, as its own search arranged it, which needn't be the lowest way. What is added can squeeze the spectators into the rest of a small cell, which can cost more than on a wide face at this coverage. Only a metal atom that is added, bare or in a complex, may bond to spectators, and not if one of its ligands is their like. Any other bond to one counts as another species, and so as another step. Whether such a layer would form, or last at a process's temperature, isn't tested here.", "the_layer_alone_in_rev-vdW-DF2": {"copies_by_their_bonds": {"C to 1 Al": 6}}, "known_errors": ["Against 9 binding energies of H, O and small molecules on Ru, Rh and Ir, derived from measurements, the mean absolute error was 0.33 eV (29% of the mean size) in rev-vdW-DF2, 0.49 (43%) in r²SCAN+rVV10, 0.33 (29%) in optB88-vdW and 0.29 (25%) in RPBE. In rev-vdW-DF2, all of them were too strong. RPBE's error is mostly that of NH₃ and two alkanes, which it binds too weakly or not at all. In rev-vdW-DF2, 7 differences between them of over 0.2 eV (0.61 on average) were 25% off, and 100% had the right sign. So rev-vdW-DF2 missed our pass mark (0.2 eV and 25%, with differences under 50% off and 85% right in sign). Trends between faces are barely tested. No measured case had a halogen, a precursor or a large ligand, or was on Mo or a compound.", "In all 26 whole reactions that were checked against tabulated enthalpies (of metal halides, carbonyls and RuO₄), all four methods put the way from the gaseous precursor to the film too far uphill, by a mean 1.6 to 1.9 eV a molecule (47% to 57% of the mean size). Their spread doesn't show this error, and how it's shared among the steps is unknown.", "That check is of clean faces. Among spectators only two values were checked, water's binding among O on Ru and CO's barrier to burning among O on Rh (with 0.44 of a layer, against the measured 0.5), and the mean absolute error was 0.18 eV (20% of the mean size) in rev-vdW-DF2, 0.33 (37%) in r²SCAN+rVV10, 0.18 (21%) in optB88-vdW and 0.27 (30%) in RPBE. These are too few for a pass.", "A lower arrangement may exist. A fragment that is no step's reactant has seldom had such a start.", "Of 161 random states and tops on covered faces, a search twice as long from another seed found one lower by over 0.1 eV for 29 (18%), by 1.12 eV at most, and only a higher one for 25. It found one for 1 of the 2 that had none.", "In 14 random cases with no spin in the narrower cells, VASP's r²SCAN+rVV10 gave the saddles' heights over their two ends within 0.008 eV of this program's on average (1.0% of their mean size), and 0.04 eV at worst."], "search": "The learned potential PET-MAD relaxed 56 starts, and then 32 changes to the lowest. The starts brought the free molecule down onto the layer or into a hole in it, or took its poses from the clean face, so a lower form may lie behind a barrier. Some were set aside, as it broke up (4 starts); a spectator broke up (2 starts); a spectator rose out of contact with the slab (1 start). Another learned potential relaxed the lowest again. DFT relaxed 3 of the proposed structures.", "reaction": "RuF5(g) → RuF5*", "its_energy_eV": {"covered": {"rev-vdW-DF2": -7.36, "r²SCAN+rVV10": -7.74, "optB88-vdW": -7.64, "RPBE": -5.47, "range": "2.27 eV, 32% of their mean size (0.38 eV without RPBE)", "signs": "agree"}, "clean": {"rev-vdW-DF2": -8.92, "r²SCAN+rVV10": -9.21, "optB88-vdW": -9.2, "RPBE": -7.77}}, "rise_from_the_clean_face_eV": {"rev-vdW-DF2": 1.56, "r²SCAN+rVV10": 1.47, "optB88-vdW": 1.56, "RPBE": 2.3, "range": "0.83 eV, 48% of their mean size (0.09 eV without RPBE)", "signs": "agree"}, "in_rev-vdW-DF2": {"bonded": "Ru to 4 Al and 1 Ru; F to 1 Al (×4)", "bonded_on_the_clean_face": "Ru to 4 Al and 1 Ru; F to 1 Al (×4)", "bonds_to_the_slab_Å": {"Ru1–Al(s)": [2.69, 2.73, 2.76, 2.77], "Ru1–Ru(s)": [3.04], "F2–Al(s)": [1.77], "F3–Al(s)": [1.77], "F4–Al(s)": [1.77], "F5–Al(s)": [1.77]}, "own_bonds_Å": {"Ru1–F2": 2.08, "Ru1–F3": 2.11, "Ru1–F4": 2.06, "Ru1–F5": 2.08, "Ru1–F6": 1.91}, "bader_charge_e": -2.82, "bader_charges_e": {"Ru1": 0.92, "F2": -0.79, "F3": -0.81, "F4": -0.79, "F5": -0.8, "F6": -0.56}, "work_function_eV": {"the_layer_alone": 4.9, "with_it": 6.2}, "to_the_nearest_spectators_Å": ["F5–H(l) 2.35", "F2–H(l) 2.45", "F5–H(l) 2.58"], "structure_Å": "Ru1 0.00 0.00 1.52; F2 -0.31 2.05 1.60; F3 -2.07 -0.38 1.59; F4 0.38 -2.03 1.57; F5 2.05 0.33 1.60; F6 -0.01 -0.01 3.43; Ru(s) 0.07 0.00 -1.52; Al(s) -2.04 -0.41 -0.19; Al(s) -0.31 2.12 -0.17; Al(s) 2.16 0.41 -0.17; Al(s) 0.52 -2.11 -0.19; H(l) 3.41 2.05 2.44; H(l) 0.61 4.16 2.46; H(l) 4.23 -0.73 2.51"}, "doubts": ["Some of these results are doubtful; see the notes after them."], "notes_on_the_results": {"doubts": ["On PET-MAD 50 of 112 starts of RuF5* on the clean face broke up, so it may split as it lands. Its state is only the lowest that stayed whole."]}, "run_times": ["a search for a fragment's layers with the learned potential PET-MAD (140 atoms): 3,608 s on 16 vCPUs (AMD EPYC).", "anneals by molecular dynamics, and relaxations with a learned potential, and not DFT (108 atoms): 121 s on one shared H100.", "relaxations with a learned potential, and not DFT, 2 runs (108 to 114 atoms): 1 s each on one shared H100.", "rev-vdW-DF2 relaxation of a slab in our DFT code, 8 runs (108 to 114 atoms): 53 to 386 s each on 16 vCPUs (AMD EPYC, Intel Xeon).", "rev-vdW-DF2 single point on a slab in our DFT code, with a search for lower electronic states, 5 runs (108 to 114 atoms): 43 to 782 s each on 16 vCPUs (AMD EPYC, Intel Xeon).", "a search for a fragment's poses with the learned potential PET-MAD (90 atoms): 1,112 s on 16 vCPUs (Intel Xeon).", "a search for a fragment's poses among spectators with the learned potential PET-MAD (114 atoms): 1,274 s on 16 vCPUs (AMD EPYC).", "r²SCAN+rVV10 single point on a slab in our DFT code, with a search for lower electronic states, 4 runs (108 to 114 atoms): 163 to 397 s each on 16 vCPUs (AMD EPYC, Intel Xeon).", "optB88-vdW single point on a slab in our DFT code, with a search for lower electronic states, 4 runs (108 to 114 atoms): 43 to 115 s each on 16 vCPUs (AMD EPYC, Intel Xeon).", "RPBE single point on a slab in our DFT code, with a search for lower electronic states, 4 runs (108 to 114 atoms): 32 to 50 s each on 16 vCPUs (AMD EPYC, Intel Xeon).", "rev-vdW-DF2 force constants of an adsorbate by finite differences in our DFT code (114 atoms): 1,420 s on 16 vCPUs (Intel Xeon).", "rev-vdW-DF2 relaxation with a molecule's height held in our DFT code, with the learned potential PET-MAD choosing the steps (114 atoms): 862 s on 16 vCPUs (AMD EPYC).", "rev-vdW-DF2 single point on a slab in our DFT code, with a search for lower electronic states (114 atoms): 339 s on 32 vCPUs (AMD EPYC)."]}